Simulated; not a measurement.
{"formula": "Rb2CuBr2Cl2", "space_group": "Cmce", "property": "altermagnetism and spin splitting", "method": {"name": "r²SCAN+U+rVV10 (U = 3 eV on Cu)", "program": "dft", "known_error": "Its classing of a given order agreed with a second analysis for all 137 antiferromagnets in our tests, so it is as sure as the calculated order and structure."}, "notes": ["The remaining notes are on the crystal's structure and ground state.", "In our tests on five chlorides and bromides, the gap in r²SCAN with a U was up to 1.5 eV too narrow.", "r²SCAN+U+rVV10 can choose the wrong magnetic order, or give one to a crystal that really has none."], "structure": {"cell": {"a": 16.241, "b": 7.136, "c": 7.137}, "sites": [["Rb", "8d", 0.3659, 0, 0], ["Cu", "4a", 0, 0, 0], ["Br", "8d", 0.1556, 0, 0], ["Cl", "8f", 0, 0.2235, 0.2234]], "relaxed_in": "r²SCAN+U+rVV10 (U = 3 eV on Cu)", "starting_structure": "a measured one from the Crystallography Open Database"}, "values": {"is_altermagnet": false, "largest_spin_moment_within_a_sphere_μB": 0.54, "best_other_order_less_best_altermagnet_meV_per_magnetic_atom": -12}, "ground_state": {"method": "r²SCAN+U+rVV10", "program": "dft", "energy_above_hull_meV_per_atom": 0, "magnetic_order": "antiferromagnetic"}, "notes_on_the_results": {"notes": ["In the calculated order, spins are parallel out to 7.14 Å, and opposed in all of the Cu–Cu pairs at 8.87 Å and in none at 10.09 Å. The real crystal's pattern can be another.", "It isn't an altermagnet, since a translation takes one spin's atoms to the other's, which makes the two spins' bands the same at every k-point. Of the orders that were searched, the best altermagnet lies 12 meV per Cu higher. That compares the best order of each sort on the structure and k-points of the search's rougher runs, and so leaves out what each gains by relaxing."]}}